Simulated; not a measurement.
{"property": "adsorption energy", "adsorbate": "N2", "adsorbate_name": "nitrogen", "adsorbate_formula": "N2", "surface": "bare RuAl(110)", "series": ["Adsorption of light diatomic gases on bare RuAl(110), changing the molecule", "Adsorption of N2 on bare silicides and aluminides, changing the compound"], "definition": "The energy of the slab with one adsorbate, less those of the relaxed clean slab and the free adsorbate, so that a negative one means binding. It has no zero-point, thermal or spin–orbit term.", "method": "Plane-wave PAW DFT, with a dipole correction and Gaussian smearing of 0.2 eV, extrapolated to none. r²SCAN+rVV10 relaxed the slabs at a cutoff of 570 eV with a shifted 2×2 mesh, and their energies are single points with a Γ-centred 3×3 mesh. rev-vdW-DF2, vdW-DF2 and RPBE each relaxed the lowest structure and its references again, with no search of its own (so a looser form may be lower in it) and with the slab scaled to its own lattice, at 510 eV (570 for vdW-DF2). The free adsorbate is in a box, at Γ with 0.01 eV of smearing. The DFT code's cutoffs are the middle of a smooth edge, and its single points have its search for lower electronic states. The slab's runs have no spin, though r²SCAN+rVV10 would lower the clean one's free energy at this smearing by 0.04 eV by making it magnetic, which is probably an artefact.", "slab": "The slab was cut from the bulk crystal, with 4 atomic layers. The lowest 2 are held at the bulk's places. Its cell has 32 Ru and 32 Al, and one adsorbate on one side, which is 1.00 per nm².", "search": "The learned potential PET-MAD with D3 and another learned potential proposed poses from 208 starts and 24 further moves. DFT took a few steps in 8 trials, and went on to relax 4. The search was for the whole molecule, and didn't look for its reactions, whose products may lie much lower. Starts were put in contact, so a barrier may lie between the gas and a structure here.", "known_errors": "Against 16 measured energies of NH₃ and small organic molecules on Cu, Ag, Au and Pt, r²SCAN+rVV10 failed our check. It missed them by 0.22 eV on average (31% of their mean), always binding too strongly, and changes between like cases by 0.22 eV (42%). The other methods' errors in the energies were 11% in rev-vdW-DF2, 34% in vdW-DF2 and 55% in RPBE (4 cases). Against the RPA on its own structures, on Cu, Ru, Mo and TiN, r²SCAN+rVV10 bound molecules more strongly by 0.42 eV on average (44%, in 38 cases), and atoms and radicals by 0.45 eV (12%, in 17). rev-vdW-DF2 did so by 21% and 13%. In 70 random cases, two searches that were at least as thorough as this one differed by over 0.05 eV in five (by up to 1.2 eV, or about 50%), and in a sixth only one of them found a minimum with the molecule whole. So a lower structure is missed in a few per cent or more. In 25 cases, 1.3 to 2 times the area moved the energy by 0.02 eV on average (1%), and 0.19 at most. On ten metallic faces two more held layers moved CO's and O's energies by 0.06 eV on average (2%), and by 0.13 at most.", "adsorption_energy_eV": {"r²SCAN+rVV10": -0.99, "rev-vdW-DF2": -0.93, "vdW-DF2": -0.61, "RPBE": -0.55}, "agreement": "The 4 functionals agree on the sign. They span 0.44 eV, or 44% of r²SCAN+rVV10's value.", "log10_of_the_desorption_rate_per_s": {"about": "Only an estimate, which takes the binding energy for the barrier. Its prefactor of 1e15 per second is assumed, and could be off by two or three powers of ten. Each 0.1 eV of error in the energy is about another, and r²SCAN+rVV10 mostly binds too strongly, so the true rate is probably higher, and may lie outside the range. A reaction may come first.", "150 °C": {"r²SCAN+rVV10": 3, "range_over_the_functionals": [3, 8]}, "300 °C": {"r²SCAN+rVV10": 6, "range_over_the_functionals": [6, 10]}}, "in_r²SCAN+rVV10": {"geometry": {"about": "A bond here is a distance within 0.4 Å of the sum of two covalent radii, or 0.3 Å with H.", "binding": "1 of its N is bonded to 1 Ru of the surface.", "bonds_to_the_surface": {"adsorbate N to surface Ru": {"ang": [1.97], "bond_index_ICOBI": [0.56]}}, "height_of_its_lowest_N_over_the_outermost_Al_and_Ru_ang": 2.13, "its_most_changed_bonds_free_and_adsorbed_ang": {"N–N": [[1.092, 1.111]]}, "largest_move_in_the_slab_but_for_H_ang": {"Ru": 0.16}, "shortest_distance_to_its_periodic_images_ang": 10.31}, "parts_of_the_energy_eV": {"straining_the_slab": 0.09, "straining_the_adsorbate": 0.03, "joining_the_two_in_those_shapes": -1.11}, "rVV10's_term_within_the_whole_eV": -0.13, "bader_charges_e": {"net_on_the_adsorbate's_atoms": -0.26, "at_its_closest_bonds_before_and_after": {"adsorbate N": [0.0, -0.3], "surface Ru": [-1.84, -1.5]}}, "dipole_of_the_free_adsorbate_debye": 0.0, "work_function_clean_and_covered_eV": [4.82, 4.97], "d_band_centre_of_the_clean_site_from_the_fermi_level_eV": {"Ru": -0.92}, "vibrations": {"about": "Harmonic and unscaled. The slab is fixed. Modes against the surface are rough, and those under 100 cm⁻¹ aren't listed.", "free_per_cm": [2430], "adsorbed_per_cm": [2205, 367, 340, 326], "change_of_zero_point_energy_on_adsorption_eV": 0.06}, "structure": {"about": "In Å, from the slab's nearest atom, with z along the outward normal.", "cell_ang": [[11.907, 0.0, 0.0], [-5.954, 8.42, 0.0], [0.0, 0.0, 23.0]], "adsorbate": ["N 0.00 0.00 1.97", "N 0.00 0.00 3.08"], "nearest_atoms_of_the_slab": ["Ru 0.00 0.00 0.00", "Al 1.49 -2.10 -0.17", "Al -1.49 2.10 -0.17", "Al -1.50 -2.10 -0.17", "Al 1.50 2.10 -0.17", "Ru 3.01 0.00 -0.18", "Ru -3.01 0.00 -0.18", "Al 1.48 0.00 -2.24", "Al -1.48 0.00 -2.24", "Ru 0.00 -2.10 -2.25"]}}, "as_the_other_functionals_relaxed_it": {"rev-vdW-DF2": {"lattice_longer_by_percent": 0.5, "bond_from_its_N_to_Ru_ang": 1.97}, "vdW-DF2": {"lattice_longer_by_percent": 2.7, "bond_from_its_N_to_Ru_ang": 2.04}, "RPBE": {"lattice_longer_by_percent": 1.5, "bond_from_its_N_to_Ru_ang": 1.98}}, "orbital_levels_from_the_vacuum_eV": {"about": "An empty level within 1.2 eV of the vacuum is left out.", "r²SCAN+rVV10": {"free_adsorbate": {"highest_filled": -10.7, "lowest_empty": -1.54}}}, "runs_below": "They are those on the slab with its adsorbate, and any that ran out of memory. The references' had like inputs, and are left out with their warnings. The first steps were stopped after six on purpose, which the DFT code can call a failure.", "run_times": ["relaxations with a learned potential, and not DFT (66 atoms): 19 s on one shared H100.", "search for poses with the learned potential PET-MAD-S 1.6.0 and D3 (66 atoms): 381 s on 16 vCPUs (AMD EPYC).", "r²SCAN+rVV10 first steps from several poses in the DFT code, 2 runs (66 atoms): 251 to 299 s each on 8 vCPUs (AMD EPYC).", "r²SCAN+rVV10 relaxation, 3 runs (66 atoms): 74 to 119 s each on 8 vCPUs (AMD EPYC).", "r²SCAN+rVV10 forces at displaced structures, for vibrations, in the DFT code (66 atoms): 402 s on 8 vCPUs (AMD EPYC).", "r²SCAN+rVV10 single point (66 atoms): 373 s on 8 vCPUs (AMD EPYC).", "rev-vdW-DF2 relaxation (66 atoms): 59 s on 8 vCPUs (AMD EPYC).", "rev-vdW-DF2 single point (66 atoms): 46 s on 8 vCPUs (AMD EPYC).", "vdW-DF2 relaxation (66 atoms): 91 s on 8 vCPUs (AMD EPYC).", "vdW-DF2 single point (66 atoms): 85 s on 8 vCPUs (Intel Xeon).", "RPBE relaxation (66 atoms): 75 s on 8 vCPUs (Intel Xeon).", "RPBE single point (66 atoms): 48 s on 8 vCPUs (Intel Xeon)."]}